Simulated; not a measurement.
{"formula": "Ra2CaPoO6", "space_group": "Fm-3m", "property": "electric field gradients and quadrupole couplings", "method": {"name": "r²SCAN", "program": "dft", "known_error": "In our tests on 74 crystals, 83 quadrupole couplings of various elements lay typically 10% from the measured ones, and within 25% four times in five, though small ones can be far off."}, "notes": ["The gradients are for atoms at rest. Vzz is the tensor's principal value of largest size. A coupling is the size of eQVzz/h, for the isotope's tabulated quadrupole moment Q (Stone, IAEA, INDC(NDS)-0833, 2021).", "Spin–orbit coupling is left out, which can move the gradients at and beside Po. In our tests it moved some heavy elements' by next to nothing, and Bi's in Bi₂Se₃ by over half.", "The remaining notes are on the crystal's structure and ground state.", "Nearly all the compounds of Po and Ra from which the hull is built are copies of like elements' compounds, so a missing competing phase is likelier than usual."], "caution": "The crystal's structure or ground state is in some doubt; see the notes after the results.", "values": {"sites": {"Ra": {"Vzz_1e21_V_per_m2": 0.0}, "Ca": {"Vzz_1e21_V_per_m2": 0.0}, "Po": {"Vzz_1e21_V_per_m2": 0.0}, "O": {"Vzz_1e21_V_per_m2": 10.8, "asymmetry": 0.0, "Vzz_axis": "along ⟨100⟩ (towards a neighbouring Po)", "isotope": "17O", "quadrupole_coupling_size_MHz": 6.68, "highest_NQR_line_MHz": 2.0}}}, "structure": {"cell": {"a": 8.681}, "sites": [["Ra", "8c", 0.25, 0.25, 0.25], ["Ca", "4a", 0, 0, 0], ["Po", "4b", 0.5, 0.5, 0.5], ["O", "24e", 0.2644, 0, 0]], "relaxed_in": "r²SCAN", "starting_structure": "a guess, made by putting other elements into another crystal's structure, with its cell estimated from like compounds, by learned potentials and a fit to DFT's volumes"}, "ground_state": {"method": "r²SCAN", "program": "dft", "energy_above_hull_meV_per_atom": 0, "magnetic_order": "none"}, "notes_on_the_results": {"notes": ["Among the atoms of O, Vzz lies along 3 different directions.", "By Löwdin's projections, O's p orbital along the axis of Vzz holds 1.47 electrons, and the two across it 1.77 each on average. These counts move charge from anions to cations, so they compare only between sites with like neighbours, and to about 0.03 electron. In our tests such counts followed large changes of a gradient, but not always those of about 10%.", "The remaining notes are on the crystal's structure and ground state.", "Spin–orbit coupling narrows the gap in r²SCAN little, if at all. In our tests on such compounds of Pb, Bi or Po, that gap was typically 20 to 30% narrower than HSE06's, which may itself be too wide."]}, "run_times": {"this_property": ["r²SCAN single point with electric field gradients (10 atoms, 6×6×6 k-mesh): 7 s on 4 vCPUs (Intel Xeon).", "r²SCAN single point (10 atoms, 6×6×6 k-mesh): 7 s on 4 vCPUs (Intel Xeon).", "Together these used 56 vCPU-seconds."]}}